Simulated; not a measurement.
{"step": "cyclo[CH(SiCl)CHCHCHCH]* → (Cp)* + SiCl*", "abbreviations": {"Cp": "cyclopentadienyl, C5H5"}, "face": "TaSi₂(10-12)", "about": "Part of a network of reactions for the thermal atomic layer deposition of TaSi2 on itself. The slab was cut from the crystal at rev-vdW-DF2's lattice (a = 4.800, c = 6.586 Å), and is 7.6 Å thick, with its lowest 52% of atoms held and Si outermost. In rev-vdW-DF2 it had the lowest surface energy of 24 endings of 6 low-index faces that aren't polar, each in its smallest cell, at chemical potentials midway between those of the film's equilibria with its two neighbouring solids. In rev-vdW-DF2's tests of this slab with Cl, CO and an adatom, a finer k-mesh than the energies' moved an energy of adsorption by up to 0.009 eV (0.6%), a wider cell (where the site was the same) by 0.01 eV (0.7%), and more held layers by 0.06 eV (3.8%), where the percentages are of those energies' mean size.", "method": "Plane-wave PAW DFT in our DFT code. rev-vdW-DF2 made the structures and vibrations, from starts that learned potentials proposed, and r²SCAN+rVV10, optB88-vdW and RPBE are single points on those structures. optB88-vdW is close kin to rev-vdW-DF2, so their agreement shows little, and RPBE has no dispersion, so it binds large fragments too weakly. A star marks what is adsorbed. Each fragment is alone in its cell on a clean face, where a film that grows is crowded and rough. Energies are electronic, with no zero-point energy unless they say so. The slab is Ta27Si60, with its lowest 45 atoms held, in a cell of 1.53 nm² by 25 Å, with a dipole correction. Its k-mesh is 2×2 shifted for structures and 3×3 shifted for energies, which are extrapolated from a Gaussian smearing of 0.2 eV. Each energy had a search for lower electronic states. rev-vdW-DF2's also tested for a magnet, and the other methods have spin only where it found one. Wavenumbers are with the slab held still, so by the reduced mass the stretch of a bond to one of its atoms is too low, by up to about half where that atom is much the lighter. Reactants and products are each at their lowest found, and apart, from runs that aren't among those timed here. Atoms count as bonded within 1.22 times the sum of their covalent radii plus 0.1 Å, and hollows of different stacking aren't told apart.", "search": "The learned potential PET-MAD began 18 scans and 40 guesses with the bonds half made, and refined the lowest, which it also tried at 24 other places. Another learned potential climbed from 32 copies of the lowest tops. DFT tried 3 of the lowest paths, and a lower one may exist. Moves between sites and conformers are taken to be faster than the step. One calculator jumped between all these structures, which is the likely cause of any warning on its trajectory's energy.", "known_errors": ["Against 15 barriers of small molecules on Ru, Rh, Ir and NiAl, derived from measurements (three are those of functionals that match molecular beams, one of them RPBE), the mean absolute error was 0.41 eV (46% of the mean size) in rev-vdW-DF2, 0.50 (55%) in r²SCAN+rVV10, 0.35 (39%) in optB88-vdW and 0.16 (18%) in RPBE. On average rev-vdW-DF2 put the 7 from the gas 0.56 eV (77%) too low, the 5 splittings on the surface 0.29 eV (31%) too low and the 3 recombinations 0.28 eV (22%) too high. In rev-vdW-DF2, 29 differences between them of over 0.2 eV (0.87 on average) were 58% off, and 86% had the right sign. So rev-vdW-DF2 missed our pass mark (0.2 eV and 25%, with differences under 50% off and 85% right in sign). RPBE met it. Trends between faces are barely tested. No measured case had a halogen, a precursor or a large ligand, or was on Mo or a silicide.", "A random 162 steps were searched again on PET-MAD alone, about three times as hard and from another seed. In rev-vdW-DF2 its top was over 0.1 eV lower (about 14% of a typical barrier) in 24, and that much higher in 11. Only 10 of the lower ones were converged saddles that lead to the products, and those were at most 0.5 eV lower.", "As a test of the program alone, VASP made r²SCAN+rVV10 single points on the same structures for 1099 steps of smaller fragments without spin. Its barriers differed from our DFT code's by a mean 0.004 eV (0.6% of their mean size), and by at most 0.03."], "outcome": "The top is a saddle that was converged on DFT's forces, with a negative curvature along its mode. DFT relaxations from its two sides gave the structures before and after it. Those could stop at 0.05 eV/Å, so either may be a shelf and no true minimum.", "top_above_the_reactants_eV": {"rev-vdW-DF2": 0.7, "r²SCAN+rVV10": 0.8, "optB88-vdW": 0.7, "RPBE": 0.61, "range": "0.19 eV, 27% of their mean size (0.10 eV without RPBE)"}, "reaction_energy_eV": {"rev-vdW-DF2": -0.06, "r²SCAN+rVV10": -0.14, "optB88-vdW": -0.04, "RPBE": -0.3, "range": "0.26 eV, 193% of their mean size (0.10 eV without RPBE)", "signs": "agree"}, "rates": {"about": "By transition-state theory, at kT/h over the highest in free energy of the top and the two sides, with no tunnelling, diffusion or count of equivalent paths. Where two fragments meet, a constant is per site, and is to be multiplied by both coverages. The adsorbate's atoms vibrate harmonically on a rigid slab, with imaginary modes and those under 50 cm⁻¹ raised to that, which understates the entropy of what is loosely bound.", "°C": [200, 300, 400], "forward": {"rev-vdW-DF2_zero_point_change_to_the_top_eV": -0.05, "rev-vdW-DF2_prefactor_over_the_top_at_300_°C_per_s": "6.0e+13", "log10_rate_constant_per_s": {"rev-vdW-DF2": [6.8, 8.1, 9.0], "r²SCAN+rVV10": [5.7, 7.2, 8.2], "optB88-vdW": [6.8, 8.1, 9.0], "RPBE": [7.7, 8.9, 9.7], "range": [2.0, 1.7, 1.5], "range_without_RPBE": [1.1, 0.9, 0.8]}}, "backward": {"rev-vdW-DF2_zero_point_change_to_the_top_eV": -0.04, "rev-vdW-DF2_prefactor_over_the_top_at_300_°C_per_s": "4.3e+12", "log10_rate_constant_per_s": {"rev-vdW-DF2": [4.9, 6.3, 7.2], "r²SCAN+rVV10": [3.0, 4.7, 5.9], "optB88-vdW": [5.1, 6.4, 7.4], "RPBE": [3.3, 4.9, 6.1], "range": [2.1, 1.7, 1.5], "range_without_RPBE": [2.1, 1.7, 1.5]}}}, "in_rev-vdW-DF2": {"apart": {"cyclo[CH(SiCl)CHCHCHCH]*": "Si to 1 Si and 2 Ta; C to 1 Si (×2); C to 1 Ta (×2)", "(Cp)*": "C to 1 Ta (×2); C to 1 Si", "SiCl*": "Si to 2 Si and 2 Ta"}, "along_the_path": {"before": {"eV_against_the_top_on_the_structures_mesh": -0.19, "parting_Si2–C3_Å": 1.97, "bonded": "Si to 2 Si and 2 Ta; C to 1 Ta; C to 1 Si"}, "top": {"eV_against_the_top_on_the_structures_mesh": 0.0, "parting_Si2–C3_Å": 2.09, "bonded": "Si to 2 Si and 2 Ta; C to 1 Si"}, "after": {"eV_against_the_top_on_the_structures_mesh": -0.12, "parting_Si2–C3_Å": 2.77, "bonded": "Si to 2 Si and 2 Ta; C to 1 Si"}}, "at_the_top": {"bonds_to_the_slab_Å": {"Si2–Ta(s)": [2.67, 2.69], "Si2–Si(s)": [2.8, 2.85], "C11–Si(s)": [1.96]}, "own_bonds_Å": {"Cl1–Si2": 2.15, "Si2–C3": 2.09, "C3–C5": 1.45, "C5–C7": 1.4, "C7–C9": 1.41, "C3–C11": 1.51, "C9–C11": 1.49}, "bader_charge_e": -0.88, "bader_charges_e": {"Cl1": -0.73, "Si2": 0.77, "C3": -0.41, "C5": -0.06, "C7": -0.04, "C9": -0.16, "C11": -0.54}, "work_function_eV": {"clean": 4.94, "with_it": 4.61}, "d_band_centre_of_the_bonded_atoms_when_clean_eV": 0.62, "largest_move_of_a_slab_atom_Å": 0.18, "wavenumbers_cm-1": "65i 49 67 89 108 140 152 197 237 253 295 428 532 619 652 750 771 805 853 887 920 944 972 1025 1057 1066 1211 1216 1305 1381 1395 2977 2995 3106 3122 3145", "structure_Å": "Cl1 0.00 0.00 2.78; Si2 -1.28 -0.13 1.06; C3 -3.00 -0.26 2.23; H4 -2.65 0.47 2.97; C5 -3.14 -1.64 2.63; H6 -2.40 -2.19 3.21; C7 -4.32 -2.18 2.10; H8 -4.64 -3.22 2.22; C9 -5.04 -1.18 1.43; H10 -6.11 -1.21 1.23; C11 -4.27 0.09 1.48; H12 -4.81 0.97 1.86; Ta(s) -1.29 1.34 -1.16; Ta(s) 0.07 -1.53 -0.80; Si(s) -3.69 0.42 -0.36; Si(s) 1.10 0.88 -0.02"}}, "run_times": ["a search for a fragment's poses with the learned potential PET-MAD (99 atoms): 662 s on 16 vCPUs (AMD EPYC).", "a search for a step's saddles with the learned potential PET-MAD (99 atoms): 1,067 s on 16 vCPUs (Intel Xeon).", "rev-vdW-DF2 search for a saddle and its ends in our DFT code, with the learned potential PET-MAD choosing the steps, 2 runs (99 atoms): 382 to 1,352 s each on 16 vCPUs (AMD EPYC).", "rev-vdW-DF2 relaxation of a slab in our DFT code (87 atoms): 36 s on 16 vCPUs (AMD EPYC).", "rev-vdW-DF2 single point on a slab in our DFT code, with a search for lower electronic states, 3 runs (87 to 99 atoms): 24 to 693 s each on 16 vCPUs (AMD EPYC, Intel Xeon).", "r²SCAN+rVV10 single point on a slab in our DFT code, with a search for lower electronic states, 2 runs (87 to 99 atoms): 135 to 293 s each on 16 vCPUs (AMD EPYC).", "optB88-vdW single point on a slab in our DFT code, with a search for lower electronic states, 2 runs (87 to 99 atoms): 43 to 109 s each on 16 vCPUs (AMD EPYC, Intel Xeon).", "RPBE single point on a slab in our DFT code, with a search for lower electronic states, 2 runs (87 to 99 atoms): 48 to 257 s each on 16 vCPUs (AMD EPYC, Intel Xeon).", "searches for saddles and their ends with a learned potential, and not DFT (99 atoms): 26 s on one shared H100.", "rev-vdW-DF2 force constants of an adsorbate by finite differences in our DFT code, 2 runs (99 atoms): 877 to 1,946 s each on 16 vCPUs (AMD EPYC, Intel Xeon)."]}